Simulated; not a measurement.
{"formula": "Nb2Ru5GaSi2", "space_group": "P4/mbm", "property": "orbital make-up of the electronic states", "method": {"name": "r²SCAN, with Löwdin's projections of the states", "program": "our DFT code", "known_error": "In our tests on 61 crystals, our DFT code and VASP agreed within 0.05 eV on a centre and 1 point on a share nine times in ten, but another choice of orbitals often changes a share by 10 to 60% of itself, and typically moves a centre by 0.1 eV, or by 0.3 for an early metal's d and 0.7 for a metal's p."}, "notes": ["Our DFT code projects the states on free atoms' orbitals, made orthogonal by Löwdin's method, and our own script averages over energy, so counts and shares are approximate.", "A shell's centre is the mean energy of the middle 80% of its filled states, over all its element's atoms, and its marks are the means around their 10% and 90% points. Its count includes its share of the bonds, so a formally empty shell has one too.", "Energies are from the Fermi level, and states are counted down to −12 eV, or −17 for Nb 4d, Ga 4s, Ga 4p and Si 3p. A shell may have gaps between its marks, so its centre is a mean and needn't be a level. Weight in a distant band can pull a mark far out, and the centre too.", "Densities of states are of both spins, and are converged to about 5%, except beside narrow peaks and in dips. Those at the Fermi level are averaged over about 0.1 eV, so beside a steep edge they take in its tail.", "The rest of the states lies in shells that aren't named, such as most elements' outer s, or in no orbital, as between the atoms. Most metals' empty p shells aren't projected on, so their neighbours' counts and shares take in part of that weight."], "structure": {"cell": {"a": 9.639, "c": 3.082}, "sites": [["Nb", "4g", 0.1741, 0.6741, 0], ["Ru", "2c", 0, 0.5, 0.5], ["Ru", "8j", 0.0639, 0.2053, 0.5], ["Ga", "2a", 0, 0, 0], ["Si", "4g", 0.3707, 0.8707, 0]], "relaxed_in": "r²SCAN", "starting_structure": "a calculated one from the Alexandria database"}, "values": {"filled_shells": {"Nb 4d": {"electrons_per_atom": 4.0, "centre_eV": -2.73, "lower_mark_eV": -5.6, "upper_mark_eV": -0.6}, "Ru 4d": {"electrons_per_atom": 7.4, "centre_eV": -3.05, "lower_mark_eV": -5.8, "upper_mark_eV": -1.1}, "Ga 4s": {"electrons_per_atom": 1.0, "centre_eV": -7.56, "lower_mark_eV": -8.8, "upper_mark_eV": -4.6}, "Ga 4p": {"electrons_per_atom": 2.2, "centre_eV": -3.69, "lower_mark_eV": -6.8, "upper_mark_eV": -1.5}, "Si 3p": {"electrons_per_atom": 2.6, "centre_eV": -5.01, "lower_mark_eV": -6.9, "upper_mark_eV": -2.2}}, "states_at_the_fermi_level_per_eV_per_atom": 0.29, "mean_states_per_eV_per_atom_in_ranges_from_the_fermi_level": {"−1.5 to 0 eV": 0.68, "−0.3 to 0 eV": 0.35, "0 to 0.3 eV": 0.37, "0 to 1.5 eV": 0.77}, "shares_at_the_fermi_level_percent": {"Ru 4d": 47, "Nb 4d": 43, "Si 3p": 4, "Ga 4p": 1, "the rest": 5}, "states_at_the_fermi_level_per_eV_per_atom_of_its_element": {"Nb 4d": 0.62, "Ru 4d": 0.27, "Ga 4s": 0.007, "Ga 4p": 0.036, "Si 3p": 0.053}}, "ground_state": {"method": "r²SCAN", "program": "our DFT code", "energy_above_hull_meV_per_atom": 84, "magnetic_order": "none"}, "notes_on_the_results": {"notes": ["Within 1.5 eV of the Fermi level the density of states, per eV and atom and averaged over about 0.1 eV, is highest (1.30) at +1.10 eV. Within 1.5 eV of the Fermi level it is lowest (0.29) at the Fermi level."]}, "run_times": {"this_property": ["Our DFT code, r²SCAN single point with density of states (20 atoms, 192 k-points, 1,029-point k-mesh for the density of states): 65 s on 16 vCPUs (Intel Xeon)."]}}